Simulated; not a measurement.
{"material": "amorphous Sb₂₅Se₄₄S₃₁", "nominal_atomic_percent": {"S": 31.0, "Sb": 25.0, "Se": 44.0}, "how_its_cells_were_made": "A learned potential (a NEP) cooled 6 melts of about 100 atoms (starting temperature 1200 K) at 0.7 K/ps, under 0.3 GPa, and another, PET-MAD, annealed them. VASP, in r²SCAN+rVV10 without spin, then relaxed each glass's atoms and volume at 0 K. The melts were cooled under a load, which was chosen to bring six trial glasses near their measured densities. So fast a quench leaves more disorder than a real glass has, and the composition may really crystallise or unmix.", "cell": "Number 2 of 6. One cell's values scatter about the glass's.", "atoms_in_the_cell": {"S": 32, "Sb": 26, "Se": 45}, "structure": {"method": "A learned potential's quench, last relaxed in r²SCAN+rVV10 by our DFT code.", "cubic_cell_side_angstrom": 14.331, "positions_angstrom": {"S": [[1.91, 4.46, 1.04], [3.14, 0.57, 11.9], [9.67, 9.51, 0.05], [8.35, 10.59, 11.93], [8.52, 7.2, 10.89], [5.72, 5.38, 1.75], [3.46, 9.87, 14.03], [7.74, 0.71, 13.81], [12.65, 0.93, 8.78], [1.64, 13.11, 4.0], [8.5, 3.49, 9.39], [12.48, 11.35, 0.97], [12.4, 10.13, 6.88], [1.55, 11.7, 12.23], [10.58, 3.91, 0.76], [2.17, 5.96, 6.48], [12.47, 4.42, 9.96], [4.64, 1.15, 9.23], [4.27, 10.95, 3.88], [11.99, 13.8, 11.79], [10.3, 12.18, 9.08], [13.26, 9.14, 8.44], [11.25, 14.11, 5.46], [7.24, 4.19, 1.03], [3.71, 6.0, 9.64], [12.01, 10.35, 11.89], [10.32, 2.72, 6.37], [14.06, 12.64, 0.65], [5.37, 5.14, 10.52], [12.53, 3.0, 3.6], [2.0, 10.89, 8.67], [9.45, 10.54, 5.64]], "Sb": [[10.22, 2.67, 2.91], [10.66, 11.74, 13.45], [3.13, 2.05, 6.55], [5.53, 9.26, 1.0], [12.59, 1.88, 5.94], [9.1, 5.85, 1.18], [4.29, 12.15, 13.57], [12.79, 8.17, 14.2], [10.5, 0.64, 10.16], [1.53, 6.78, 13.13], [10.85, 5.03, 7.22], [13.61, 0.39, 2.06], [13.78, 4.4, 1.13], [7.65, 12.25, 10.3], [3.91, 7.59, 5.99], [2.72, 9.82, 10.79], [3.26, 13.04, 8.88], [9.68, 9.31, 10.14], [3.45, 2.54, 2.99], [6.25, 3.96, 8.52], [12.5, 12.02, 10.12], [1.08, 6.26, 4.26], [14.26, 5.66, 8.81], [13.8, 2.41, 10.43], [2.23, 2.42, 13.67], [8.52, 3.69, 11.85]], "Se": [[10.05, 9.3, 2.21], [11.77, 7.36, 2.14], [7.79, 11.15, 4.29], [4.24, 7.94, 8.77], [8.68, 8.81, 6.73], [6.03, 6.17, 5.37], [0.54, 8.37, 11.3], [1.54, 13.65, 11.15], [9.71, 13.11, 2.13], [7.29, 6.04, 7.32], [7.8, 14.29, 2.91], [1.44, 2.74, 4.61], [5.04, 11.81, 10.99], [1.47, 3.41, 9.18], [13.42, 5.68, 13.07], [12.5, 8.85, 5.06], [2.42, 11.49, 2.7], [6.54, 11.56, 0.48], [13.53, 2.09, 14.25], [8.04, 8.43, 2.89], [0.8, 8.08, 0.95], [10.38, 6.38, 4.96], [11.93, 7.45, 9.04], [1.69, 0.01, 7.29], [8.86, 5.01, 3.81], [9.87, 5.97, 12.15], [6.34, 0.17, 8.33], [3.65, 10.34, 5.87], [13.34, 4.91, 6.46], [4.88, 2.79, 13.47], [5.69, 0.82, 0.23], [12.35, 12.72, 4.14], [2.47, 0.72, 1.31], [10.74, 2.46, 12.08], [11.09, 0.45, 1.1], [7.69, 13.42, 5.08], [4.75, 6.22, 14.25], [0.45, 8.78, 4.49], [5.31, 12.73, 7.13], [7.5, 9.59, 8.67], [3.33, 7.31, 3.42], [0.06, 12.17, 5.23], [4.62, 0.94, 4.67], [6.39, 7.69, 13.41], [7.68, 0.3, 11.61]]}}, "density": {"method": "The volume that VASP's r²SCAN+rVV10 gave after the learned potential's quench.", "known_error": "It was about 4% under the measured density in 32 chalcogenide glasses and films.", "g_per_cm3": 4.37}, "thermal_conductivity": {"method": "Calculated by the harmonic theory of Allen and Feldman, in r²SCAN+rVV10 without spin, by our plane-wave PAW DFT code. That relaxed the cell's atoms again at its volume, to 0.003 eV/Å, and found its force constants by perturbation theory, at 300 eV and Γ. They were interpolated to 4×4×4 wavevectors. The long-ranged forces of the Born charges are left out in this cell, where the filled and empty levels at that k-point, which may be a defect's, lie within 0.5 eV, and the levels there are smeared by 0.05 eV. A mode's diffusivity sums its couplings to the others by the heat flux, and we gave that sum's delta function a Gaussian's standard deviation of 0.39 meV, which is four spacings of the lower half of the modes. The modes have Bose–Einstein statistics, and the structure is frozen at every temperature. Anharmonicity, the long free paths of sound waves, any electrons' heat and a film's interfaces are left out.", "known_error": "It usually reads low, and it failed its check on changes. For about 35 chalcogenide glasses and films at room temperature, it gave a median of about 0.75 of the measured value, and 0.6 to 1.15 for eight in ten. Most bulk selenides read about 0.7, as did Ge₂Sb₂Te₅, the best-measured film, while one laboratory's films and two Te-rich glasses mostly read high. It followed the changes among bulk Ge–Ga–Se glasses, but among like tellurides it did worse than assuming none. Other temperatures are unchecked, and many such glasses soften or crystallise below 600 K.", "cautions": ["Some of these results are doubtful; see the notes after them."], "at_300_k_w_per_m_k": 0.164, "along_x_y_and_z_at_300_k_w_per_m_k": [0.14, 0.19, 0.161], "by_temperature_w_per_m_k": {"100 K": 0.149, "150 K": 0.157, "200 K": 0.161, "250 K": 0.163, "300 K": 0.164, "400 K": 0.165, "500 K": 0.165, "600 K": 0.165}, "notes_on_the_results": {"cautions": ["In this cell, some interpolated modes away from Γ are imaginary, and are left out."]}}, "run_times": ["r²SCAN+rVV10 relaxation, perturbation theory and Allen–Feldman sums in our DFT code (103 atoms): 1,041 s on 16 vCPUs (AMD EPYC)."]}